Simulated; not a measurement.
{"formula": "Ba2RhSb", "space_group": "Amm2", "property": "optical response and colour of a metal", "method": {"name": "r²SCAN+rVV10", "program": "dft", "known_error": "In our tests on 21 metals, its reflectance near 633 nm missed the measured one by 4 percentage points in the median, but by 19 to 28 in copper, TiN and AuAl₂, and in an earlier test by 38 in VN."}, "notes": ["The spectrum is that of independent particles, without local fields or spin–orbit coupling. The free electrons' damping isn't calculated, but taken as 0.1 eV. The transitions between bands are smeared by 0.1 eV, and their lifetimes, which would smooth peaks and dips, are left out.", "A reflectance is a flat surface's at normal incidence, and the colour is that of its mirror reflection in daylight. They and ε are means over polarisations. The film is free-standing and has that mean ε, and the sunlight is AM1.5G. The sphere is far smaller than the wavelength, and a value for a range is a mean over photon energy. The dip is the lowest clear local minimum from 390 to 750 nm, and its place is only rough.", "The lowest plasmon is taken as the first energy at which ε₁ rises through zero with an ε₂ under 2, or under 5 if that zero is sharp. The strongest peak of energy loss can lie far higher. Over 8 eV ε₁ often grazes zero, so the plasmon can be many eV wide, and another zero could have counted. Its energy hasn't been tested against measurement."], "values": {"unscreened_plasma_energy_of_free_electrons_eV": 1.78, "least_unscreened_plasma_energy_over_polarisations_eV": 1.08, "polarisation_of_plasmon_and_onset": "along a", "lowest_plasmon_eV": 9.39, "interband_onset_eV": null, "reflectance_percent": {"450 nm": 37, "550 nm": 44, "633 nm": 48, "650 nm": 50}, "permittivity_at_633_nm": {"ε1": 1.5, "ε2": 15}, "dip_in_reflectance": {"wavelength_nm": 410, "reflectance_percent": 33}, "interband_ε2": {"0.5 eV": 6.2, "0.75 eV": 5.6, "1 eV": 5.8, "1.25 eV": 12, "1.5 eV": 19, "2 eV": 14, "3 eV": 7.8, "5 eV": 5.1}, "colour_CIELAB": {"L*": 72, "a*": -1, "b*": 8, "C*": 8}, "sunlight_absorbed_by_an_opaque_piece_percent": 56, "daylight_through_a_10_nm_film_percent": 34, "width_of_hyperbolic_range_eV": 0.05, "absorption_of_a_small_sphere_in_water_um2_per_um3": {"400 to 700 nm": 20, "700 to 1350 nm": 3.4}, "mean_interband_ε2_from_800_to_2500_nm": 9.5}, "structure": {"cell": {"a": 4.823, "b": 5.018, "c": 11.06}, "sites": [["Ba", "2a", 0, 0, 0], ["Ba", "2b", 0.5, 0, 0.294], ["Rh", "2a", 0, 0, 0.6997], ["Sb", "2b", 0.5, 0, 0.6009]], "relaxed_in": "r²SCAN+rVV10", "starting_structure": "a calculated one from the Alexandria database"}, "ground_state": {"method": "r²SCAN+rVV10", "program": "dft", "energy_above_hull_meV_per_atom": 146, "magnetic_order": "none"}, "notes_on_the_results": {"notes": ["The free electrons' plasma energy is 1.78 eV (2.6 along a, 1.3 along b and 1.1 along c). The plasmon is given for light polarised along a, where the crystal conducts best. That polarisation's ε₁ first rises through zero at 0.65 eV, but with an ε₂ of 12 that is too damped to count as a plasmon. The lowest zero that is sharp, or has little loss, is the plasmon at 9.39 eV.", "Up to 8 eV, the mean ε₂ of the transitions between bands has local peaks of 25 at 1.6 eV and 8.9 at 4.3 eV. For light polarised along a, the ε₂ of the transitions between bands is already over 1 at 0.3 eV, the lowest energy that is looked at, so no onset is given. A clear window, in which it stays under 1 just above the plasmon, is looked for only where the plasmon lies under 5 eV.", "At 633 nm, by axis, ε is −0.17 + 12i along a, −0.59 + 14i along b and 5.3 + 19i along c. Depending on the polarisation, it reflects 46% along a, 48% along b and 49% along c, a contrast of 3 points.", "The absorption of a small sphere of it in water has no strong, clear peak between 0.5 and 5 eV, but rises to 77 μm² per μm³ by 5 eV. The sphere's plasmon needs ε₁ near −3.5 and a small ε₂.", "From 0.3 eV, the lowest energy that is looked at, to 0.35 eV the crystal is hyperbolic: ε₁ is negative for one polarisation and positive for another, and in both larger in size than ε₂. The loss matters least at 0.30 eV, where ε is −41 + 31i along a, 4.2 + 6.9i along b and 6.8 + 4.5i along c. Its upper end is set by the negative ε₁, and just beyond it ε is −24 + 24i along a."]}, "run_times": {"this_property": ["r²SCAN+rVV10 single point with independent-particle optics (4 atoms, 504 k-points, 252-point k-mesh for the optics, 79 bands, k·p interpolation between the k-points): 32 s on 4 vCPUs (AMD EPYC)."]}}